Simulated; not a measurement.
{"fragment": "SiH2I2", "formula": "SiH2I2", "covered_by": "CO*, 10 in the cell, or 8.6 a nm²", "face": "NiSi(111)", "about": "Part of a network of reactions for the thermal atomic layer deposition of NiSi on itself. The slab was cut from the crystal at rev-vdW-DF2's lattice (a = 5.156, b = 3.364, c = 5.600 Å), and is 8.2 Å thick, with its lowest 57% of atoms held and Ni and Si outermost. In rev-vdW-DF2 it had the lowest surface energy, by only 1 to 3%, of 39 endings of 9 low-index faces that aren't polar, each in its smallest cell, at chemical potentials midway between those of the film's equilibria with its two neighbouring solids. In rev-vdW-DF2's tests of this slab with Cl, CO and an adatom, a finer k-mesh than the energies' moved an energy of adsorption by up to 0.01 eV (0.8%), a wider cell (where the site was the same) by 0.009 eV (0.7%), and more held layers by 0.03 eV (2.3%), where the percentages are of those energies' mean size.", "method": "Plane-wave PAW DFT in our DFT code. rev-vdW-DF2 made the structures and vibrations, from starts that learned potentials proposed, and r²SCAN+rVV10, optB88-vdW and RPBE are single points on those structures. optB88-vdW is close kin to rev-vdW-DF2, so their agreement shows little. RPBE has no dispersion, so it binds large fragments too weakly, to the slab and to each other. A star marks what is adsorbed. Energies are electronic, with no zero-point energy unless they say so. PET-MAD ran with D3 dispersion. The slab is Ni42Si48, with its lowest 51 atoms held, in a cell of 1.16 nm² by 27.5 Å, with a dipole correction. Its k-mesh is 2×2 shifted for structures and 3×3 shifted for energies, which are extrapolated from a Gaussian smearing of 0.2 eV. Each energy had a search for lower electronic states. rev-vdW-DF2's also tested for a magnet, and the other methods have spin only where it found one. In a bond or a structure the slab's atoms are marked (s) and the layer's (l), and z is from the slab's highest atom under the layer alone. Atoms count as bonded within 1.22 times the sum of their covalent radii plus 0.1 Å, and hollows of different stacking aren't told apart. Wavenumbers are with the slab held still, so by the reduced mass the stretch of a bond to one of its atoms is too low, by up to about half where that atom is much the lighter. The layer is held still too, so the stretch of a heavy atom's bond to one of its light atoms can be several times too low. The layer's copies are spectators, and whatever the equation names is added to them. Every structure has that same count, which stay whole on the slab but are arranged anew, and its energy is taken against the layer alone, as its own search arranged it, which needn't be the lowest way. What is added can squeeze the spectators into the rest of a small cell, which can cost more than on a wide face at this coverage. Only a metal atom that is added, bare or in a complex, may bond to spectators, and not if one of its ligands is their like. Any other bond to one counts as another species, and so as another step. Whether such a layer would form, or last at a process's temperature, isn't tested here.", "the_layer_alone_in_rev-vdW-DF2": {"copies_by_their_bonds": {"C to 1 Ni": 6, "C to 2 Si": 2, "C to 1 Ni and 3 Si; O to 1 Si": 2}, "it_rebuilds_the_face": "It moves atoms of the slab by up to about 0.8 Å."}, "known_errors": ["Against 9 binding energies of H, O and small molecules on Ru, Rh and Ir, derived from measurements, the mean absolute error was 0.33 eV (29% of the mean size) in rev-vdW-DF2, 0.49 (43%) in r²SCAN+rVV10, 0.33 (29%) in optB88-vdW and 0.29 (25%) in RPBE. In rev-vdW-DF2, all of them were too strong. RPBE's error is mostly that of NH₃ and two alkanes, which it binds too weakly or not at all. In rev-vdW-DF2, 7 differences between them of over 0.2 eV (0.61 on average) were 25% off, and 100% had the right sign. So rev-vdW-DF2 missed our pass mark (0.2 eV and 25%, with differences under 50% off and 85% right in sign). Trends between faces are barely tested. No measured case had a halogen, a precursor or a large ligand, or was on Mo or a compound.", "That check is of clean faces. Among spectators only two values were checked, water's binding among O on Ru and CO's barrier to burning among O on Rh (with 0.44 of a layer, against the measured 0.5), and the mean absolute error was 0.18 eV (20% of the mean size) in rev-vdW-DF2, 0.33 (37%) in r²SCAN+rVV10, 0.18 (21%) in optB88-vdW and 0.27 (30%) in RPBE. These are too few for a pass.", "A lower arrangement may exist. A fragment that is no step's reactant has seldom had such a start.", "Of 161 random states and tops on covered faces, a search twice as long from another seed found one lower by over 0.1 eV for 29 (18%), by 1.12 eV at most, and only a higher one for 25. It found one for 1 of the 2 that had none.", "In 14 random cases with no spin in the narrower cells, VASP's r²SCAN+rVV10 gave the saddles' heights over their two ends within 0.008 eV of this program's on average (1.0% of their mean size), and 0.04 eV at worst."], "search": "The learned potential PET-MAD relaxed 112 starts, and then 96 changes to the lowest. The starts brought the free molecule down onto the layer or into a hole in it, or took its poses from the clean face, so a lower form may lie behind a barrier. One more had DFT's state on the clean face, held while the spectators settled. Some were set aside, as it broke up (34 starts); two spectators came within bonding distance (9 starts); a spectator rose out of contact with the slab (2 starts). Another learned potential relaxed the lowest again. DFT relaxed 6 of the proposed structures.", "reaction": "SiH2I2(g) → SiH2I2*", "its_energy_eV": {"covered": {"rev-vdW-DF2": -0.44, "r²SCAN+rVV10": -0.48, "optB88-vdW": -0.62, "RPBE": 0.36, "range": "0.98 eV, 206% of their mean size (0.18 eV without RPBE)", "signs": "differ, but only by RPBE's"}, "clean": {"rev-vdW-DF2": -0.68, "r²SCAN+rVV10": -0.73, "optB88-vdW": -0.75, "RPBE": 0.23}}, "rise_from_the_clean_face_eV": {"rev-vdW-DF2": 0.24, "r²SCAN+rVV10": 0.25, "optB88-vdW": 0.13, "RPBE": 0.14, "range": "0.12 eV, 63% of their mean size (0.12 eV without RPBE)", "signs": "agree"}, "in_rev-vdW-DF2": {"bonded": "it lies clear of the slab", "bonded_on_the_clean_face": "I to 1 Si", "bonds_to_the_slab_Å": "none, and the nearest contact is 4.04 Å", "own_bonds_Å": {"I1–Si2": 2.47, "Si2–H3": 1.49, "Si2–H4": 1.48, "Si2–I5": 2.44}, "bader_charge_e": 0.08, "bader_charges_e": {"I1": -0.48, "Si2": 2.27, "H3": -0.62, "H4": -0.61, "I5": -0.48}, "work_function_eV": {"the_layer_alone": 5.61, "with_it": 5.29}, "wavenumbers_cm-1": "14 22 25 29 39 57 84 309 375 481 640 758 900 2178 2202", "to_the_nearest_spectators_Å": ["I1–O(l) 3.35", "I1–O(l) 3.64", "I5–O(l) 3.74"], "structure_Å": "I1 0.00 0.00 3.46; Si2 -0.15 1.76 5.18; H3 0.18 1.13 6.48; H4 -1.53 2.30 5.15; I5 1.42 3.60 4.78; O(l) -0.01 -2.32 1.04; O(l) 3.39 1.14 2.81; O(l) 1.53 4.13 1.08"}, "notes": ["SiH2I2* is bound differently on the clean face (I to 1 Si), so the two faces' values are of unlike states."], "doubts": ["Some of these results are doubtful; see the notes after them."], "notes_on_the_results": {"doubts": ["SiH2I2*, with the layer, moves an atom of the slab by about 0.91 Å, so it doesn't simply lie on the face as that was cut.", "On PET-MAD 38 of 112 starts of SiH2I2* broke up, so it may split where it reaches the slab, as most of those starts put it in a ready hole in the layer. Its state is only the lowest that stayed whole.", "In rev-vdW-DF2 1 of 3 starts of SiH2I2* on the clean face didn't stay as they were. The lowest of those became SiH2I* + I*, 1.44 eV below the given state, which may be short-lived."]}, "run_times": ["a search for a fragment's layers with the learned potential PET-MAD (132 atoms): 4,384 s on 16 vCPUs (AMD EPYC).", "anneals by molecular dynamics, and relaxations with a learned potential, and not DFT (110 atoms): 133 s on one shared H100.", "relaxations with a learned potential, and not DFT, 2 runs (110 to 115 atoms): 1 to 2 s each on one shared H100.", "rev-vdW-DF2 relaxation of a slab in our DFT code, 10 runs (110 to 115 atoms): 96 to 817 s each on 16 vCPUs (AMD EPYC, Intel Xeon).", "rev-vdW-DF2 single point on a slab in our DFT code, with a search for lower electronic states, 4 runs (110 to 115 atoms): 45 to 752 s each on 16 vCPUs (AMD EPYC, Intel Xeon).", "a search for a fragment's poses with the learned potential PET-MAD (95 atoms): 556 s on 16 vCPUs (AMD EPYC).", "a search for a fragment's poses among spectators with the learned potential PET-MAD (115 atoms): 895 s on 16 vCPUs (Intel Xeon).", "a search for spectators' places around a held fragment with the learned potential PET-MAD (115 atoms): 395 s on 16 vCPUs (Intel Xeon).", "r²SCAN+rVV10 single point on a slab in our DFT code, with a search for lower electronic states, 2 runs (110 to 115 atoms): 196 to 324 s each on 16 vCPUs (AMD EPYC, Intel Xeon).", "optB88-vdW single point on a slab in our DFT code, with a search for lower electronic states, 2 runs (110 to 115 atoms): 102 to 110 s each on 16 vCPUs (AMD EPYC, Intel Xeon).", "RPBE single point on a slab in our DFT code, with a search for lower electronic states, 2 runs (110 to 115 atoms): 50 to 96 s each on 16 vCPUs (AMD EPYC, Intel Xeon).", "rev-vdW-DF2 force constants of an adsorbate by finite differences in our DFT code (115 atoms): 871 s on 16 vCPUs (Intel Xeon)."]}